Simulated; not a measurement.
{"formula": "CsCaMn2Br8", "space_group": "P-3", "property": "Bader charges", "method": {"name": "r²SCAN+U+rVV10 (U = 1.7 eV on Mn), with Bader's analysis of the density", "program": "our DFT code", "known_error": "In our tests on over 100 crystals, our DFT code's and VASP's mean charges of an element differed by 0.01 e in the median, and by about 0.3 e at most, in perchlorates, where our DFT code's match a calculation with all the electrons."}, "notes": ["Sites are numbered by element in the order of the structure's list, and are given only where an element's atoms differ by 0.05 e or more.", "A Bader charge is not an oxidation state: in a salt it's usually smaller, and in an alloy it also counts how the atoms share the space.", "Our own script averages the atoms' charges, and gives any maximum of the density on a bond between two like atoms of a non-metal or metalloid to those atoms.", "Electrons between the atoms, as in an electride, count as an atom's unless the density has a maximum there.", "The remaining notes are on the crystal's structure and ground state.", "r²SCAN+U+rVV10 can choose the wrong magnetic order, or give one to a crystal that really has none."], "caution": "The crystal's structure or ground state is in some doubt; see the notes after the results.", "structure": {"cell": {"a": 6.817, "c": 9.78}, "sites": [["Cs", "1a", 0, 0, 0], ["Ca", "1b", 0, 0, 0.5], ["Mn", "2d", "1/3", "2/3", 0.2497], ["Br", "2d", "1/3", "2/3", -0.0005], ["Br", "6g", 0.0208, 0.3458, 0.6764]], "relaxed_in": "r²SCAN+U+rVV10 (U = 1.7 eV on Mn)", "starting_structure": "a calculated one from the Alexandria database"}, "values": {"mean_charges_e": {"Cs": 0.87, "Ca": 1.56, "Mn": 1.33, "Br": -0.64}, "charges_of_unlike_sites_e": {"Br1": -0.57, "Br2": -0.66}, "mean_basin_volumes_Å3": {"Cs": 39.7, "Ca": 13.6, "Mn": 14.4, "Br": 38.9}}, "ground_state": {"method": "r²SCAN+U+rVV10", "program": "our DFT code", "energy_above_hull_meV_per_atom": 106, "magnetic_order": "ferromagnetic"}, "notes_on_the_results": {"notes": ["The remaining notes are on the crystal's structure and ground state.", "The ground state's Fermi level lies about 0.2 eV below a gap of about 4.0 eV, with 1 hole between them for every 12 atoms.", "The crystal comes out as a metal with its U, which suits insulators: a U favours moments, and an order of charges or orbitals that would open a gap can be missed."]}, "run_times": {"this_property": ["Our DFT code, r²SCAN+U+rVV10 single point with Bader charges (12 atoms, 288 k-points, spin-polarised): 69 s on 16 vCPUs (Intel Xeon)."]}}